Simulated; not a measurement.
{"formula": "C2H6BaN8O4", "space_group": "C2/c", "property": "Bader charges", "method": {"name": "r²SCAN+rVV10, with Bader's analysis of the density", "program": "our DFT code", "known_error": "In our tests on over 100 crystals, our DFT code's and VASP's mean charges of an element differed by 0.01 e in the median, and by about 0.3 e at most, in perchlorates, where our DFT code's match a calculation with all the electrons."}, "notes": ["Sites are numbered by element in the order of the structure's list, and are given only where an element's atoms differ by 0.05 e or more.", "A Bader charge is not an oxidation state: in a salt it's usually smaller, and in an alloy it also counts how the atoms share the space.", "Our own script averages the atoms' charges, and gives any maximum of the density on a bond between two like atoms of a non-metal or metalloid to those atoms.", "The remaining notes are on the crystal's structure and ground state.", "The gap in r²SCAN+rVV10 is typically 20 to 30% too narrow, by our tests."], "structure": {"cell": {"a": 15.451, "b": 6.156, "c": 9.143, "beta": 107.06}, "sites": [["Ba", "4e", 0, 0.1416, 0.25], ["C", "8f", 0.1931, 0.4619, 0.8533], ["O", "8f", 0.0101, 0.2451, 0.5673], ["O", "8f", 0.1077, 0.4836, 0.8116], ["N", "8f", 0.1644, 0.0228, 0.0072], ["N", "8f", 0.1678, 0.0971, 0.1413], ["N", "8f", 0.2461, 0.387, 0.7707], ["N", "8f", 0.25, 0.4878, 0.4921], ["H", "8f", 0.044, 0.3188, 0.9234], ["H", "8f", 0.0578, 0.3279, 0.6411], ["H", "8f", 0.2377, 0.4333, 0.5944]], "relaxed_in": "r²SCAN+rVV10", "starting_structure": "a measured one from the Crystallography Open Database"}, "values": {"mean_charges_e": {"Ba": 1.71, "C": 1.88, "O": -1.29, "N": -0.49, "H": 0.6}, "charges_of_unlike_sites_e": {"O1": -1.26, "O2": -1.31, "N1": -0.15, "N2": -0.16, "N3": -0.76, "N4": -0.88, "H1": 0.61, "H2": 0.62, "H3": 0.56}, "mean_basin_volumes_Å3": {"Ba": 25.0, "C": 4.1, "O": 16.7, "N": 12.0, "H": 1.9}}, "ground_state": {"method": "r²SCAN+rVV10", "program": "our DFT code", "energy_above_hull_meV_per_atom": 204, "magnetic_order": "none"}, "run_times": {"this_property": ["Our DFT code, r²SCAN+rVV10 single point with Bader charges (42 atoms, 96 k-points): 26 s on 16 vCPUs (AMD EPYC)."]}}